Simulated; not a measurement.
{"formula": "BaPdNpO6", "space_group": "P-31c", "property": "effective masses", "method": {"name": "r²SCAN without spin–orbit coupling or phonons, as the bare bands' conductivity masses, averaged over each edge's carriers at 300 K", "program": "The DFT code and BoltzTraP2 26.3.1"}, "notes": ["A carrier's mass is the harmonic mean over directions.", "The distance to the next band is the least at one k-point, among the states within 0.1 eV of the edge.", "A density-of-states mass is that of one band with both spins which would hold as many carriers.", "The moments are held in their order, which a real crystal may have lost at 300 K. Another order, even of nearly the same energy, can halve or double a heavy mass.", "Values are capped at 50 mₑ. A heavier mass is only rough, and the interpolation's noise can make it far too light.", "In reality an actinide's 5f bands are much changed by spin–orbit coupling and by correlation, which are left out, so the figures for any edge that is made of them are only a rough guide.", "The remaining notes are on the crystal's structure and ground state.", "A partly filled 5f shell has several states in r²SCAN, and a calculation can end in one that is up to 0.1 eV per atom above the lowest, with another gap and another ranking of the magnetic orders.", "The ground state's moments on neptunium are the spins alone, without the orbital moments that spin–orbit coupling brings. The real moments on neptunium, and their order, may be quite different, or they may vanish.", "r²SCAN puts the filled 5f levels of neptunium too high and the empty ones too low, so the real gap may be much wider than r²SCAN's, as it was by 1.5 to 2 eV in our tests of three dioxides.", "With spin–orbit coupling a gap in r²SCAN is usually too narrow, so it needn't be nearer the real one than the gap without.", "r²SCAN can choose the wrong magnetic order, or give one to a crystal that really has none."], "caution": "Some of these results are doubtful; see the notes after them.", "structure": {"cell": {"a": 5.344, "c": 11.826}, "sites": [["Ba", "2b", 0, 0, 0], ["Pd", "2c", "1/3", "2/3", 0.25], ["Np", "2d", "2/3", "1/3", 0.25], ["O", "12i", 0.0079, 0.3708, 0.1543]], "relaxed_in": "r²SCAN", "starting_structure": "a calculated one from the Alexandria database"}, "values": {"electron_mass_mₑ": 5.3, "electron_masses_by_direction_mₑ": {"in the ab plane": 4.0, "along c": 15}, "electron_density_of_states_mass_mₑ": 5.9, "effective_density_of_conduction_states_at_300_K_per_cm3": 3.6e+20, "conduction_bottom_at": "Γ", "distance_to_the_next_conduction_band_of_its_spin_eV": 0.0, "distance_to_the_conduction_bottom_of_the_other_spin_eV": 0.06, "hole_mass_mₑ": "over 50", "hole_masses_by_direction_mₑ": {"in the ab plane": "over 50", "along c": "over 50"}, "hole_density_of_states_mass_mₑ": 34, "effective_density_of_valence_states_at_300_K_per_cm3": 5.1e+21, "valence_top_at": "L", "distance_to_the_next_valence_band_of_its_spin_eV": 0.0, "distance_to_the_valence_top_of_the_other_spin_eV": 0.11}, "ground_state": {"method": "r²SCAN", "program": "dft", "energy_above_hull_meV_per_atom": 64, "magnetic_order": "ferromagnetic", "kind_of_order_is_decided_in_this_method": false}, "notes_on_the_results": {"notes": ["Two bands of one spin meet at the conduction bottom, to within 5 meV.", "Holes, whose edge lies at L: 150 mₑ in the ab plane and 220 along c, with a harmonic mean of 170. Their density-of-states mass, that of one band with both spins which would hold as many carriers as all their valleys do, is 34.4 mₑ. Two bands of one spin meet at the edge, to within 5 meV. The other spin's edge lies about 0.11 eV lower.", "HSE06 puts the valence top at Γ, so the holes' masses may differ from these.", "The gap of these bands, 1.48 eV, is well under HSE06's, 2.87, so their edges may be other states than the real ones, or have other shapes.", "The remaining notes are on the crystal's structure and ground state.", "The magnetic order is undecided, since the lowest states are too close to rank with confidence."], "on_the_method": {"known_error": "We have no test on magnets or on bands as narrow as its electrons' and holes', whose masses depend strongly on the functional, and whose real carriers often hop as small polarons."}}, "run_times": {"this_property": ["r²SCAN single point with band energies, 6 runs (18 atoms, 196 k-points, spin-polarised): from 26 s (bands at 21 k-points) to 98 s (bands at 320 k-points) on 16 vCPUs (Intel Xeon), summing to 5.7 min.", "BoltzTraP2, band interpolation and Boltzmann transport (18 atoms, 18 bands, 166 irreducible k-points): 11 s on 4 vCPUs (AMD EPYC).", "Together these used 92 vCPU-minutes."]}}